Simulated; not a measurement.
{"formula": "Ba3CoSb2O9", "space_group": "P6_3/mmc", "property": "relaxed structure and formation energy", "method": {"name": "r²SCAN+U (U = 2.3 eV on Co)", "program": "dft", "known_error": "On oxides and halides with a U in our tests, it missed measured formation enthalpies by 0.03 eV per atom and volumes by 1% on average. Its competing phases and elements may have used any of our builds. Put on one zero, their energies agreed within 0.13 meV per atom in nine of ten, but about one magnetic run in fifty ended in another state."}, "notes": ["A learned potential took the relaxation's first steps, and DFT finished it. No distortion of lower symmetry was looked for, except any that an order of spins or orbitals brings, so the crystal may be unstable against one.", "The values with spin–orbit coupling rest on a further run, with no atom moved and the spins started along c. All the others leave it out.", "The hull is built from a list of measured and predicted phases of these elements, in the same method. Most of those were relaxed by a learned potential and then loosely by DFT, which in a few left the potential's cell as it was.", "The energies of the metals with a U, and of O₂, F₂ and Cl₂, each have a shift that is fitted to measured formation enthalpies.", "A label such as Ba1 counts that element's sites, in the structure's order.", "The formation energy is relative to bcc Ba, Co's fitted energy, rhombohedral Sb and O₂'s fitted energy.", "Our list of phases has no other structure of this formula, so none was compared.", "Its gap is called direct or indirect in the zone of the magnetic cell, which is twice as large as the crystal's primitive cell and folds its bands.", "In our tests on oxides, the gap in r²SCAN with a U missed measured ones by 0.5 eV on average, and was about as often too wide as too narrow.", "r²SCAN+U can choose the wrong magnetic order, or give one to a crystal that really has none."], "caution": "Some of these results are doubtful; see the notes after them.", "values": {"formation_energy_eV_per_atom": -2.36, "energy_above_hull_meV_per_atom": 0, "band_gap_eV": 2.85, "gap_is_direct": false, "least_direct_gap_eV": 2.88, "density_g_per_cm3": 6.59, "volume_Å3_per_atom": 14.43, "magnetic_order": "antiferromagnetic", "kind_of_order_is_decided_in_this_method": true, "net_moment_μB_per_formula_unit": 0.0, "formation_energy_with_spin_orbit_eV_per_atom": -2.355, "band_gap_with_spin_orbit_eV": 2.85, "dimensions_of_bonding": 3, "is_polar": false, "nearest_neighbours_Å": {"Sb–O": 1.93, "Co–O": 2.11, "Ba–O": 2.93}, "neighbours": {"Ba1": "12 O (6 at 2.94 and 6 at 2.96 Å) [BaO₁₂ anticuboctahedron]", "Ba2": "12 O (6 at 2.93, 3 at 3.00 and 3 at 3.02 Å) [BaO₁₂ cuboctahedron]", "Co": "6 O at 2.11 Å [CoO₆ octahedron]", "Sb": "6 O (3 at 1.93 and 3 at 2.07 Å) [SbO₆ octahedron, angles 78 to 97°]", "O1": "2 Sb at 2.07 Å (87° apart) and 4 Ba (2 at 2.94 and 2 at 3.02 Å)", "O2": "1 Sb at 1.93 Å, 1 Co at 2.11 Å (Sb–O–Co 175°) and 4 Ba (2 at 2.93, 1 at 2.96 and 1 at 3.00 Å)"}, "shortest_distances_of_other_pairs_Å": {"Sb–Sb": 2.85, "Ba–Sb": 3.48, "Ba–Co": 3.62}, "lowest_mixture_of_other_formulas": [{"formula": "Ba4Sb2O9", "space_group": "P6_3/m", "share_of_atoms": 0.667, "formation_energy_eV_per_atom": -2.574, "structure_is_by_analogy": true}, {"formula": "BaSb2O6", "space_group": "P-31m", "share_of_atoms": 0.2, "formation_energy_eV_per_atom": -2.174, "structure_is_from": "the Materials Project"}, {"formula": "CoO", "space_group": "P6_3mc", "share_of_atoms": 0.133, "formation_energy_eV_per_atom": -1.233, "structure_is_from": "the Materials Project"}], "energy_above_that_mixture_meV_per_atom": -45}, "measured": ["Measured at an unlisted temperature: a = 5.853 Å and c = 14.445 Å (Istomin, Materials Research Bulletin 39, 1013, 2004; COD 1532596). The relaxed volume is 1.0% larger. In the measured cell, the relaxed fractional coordinates put every atom within 0.02 Å of its measured place.", "The measured magnetic order is antiferromagnetic, in a noncollinear 120° pattern, at low temperature (quoted by Macdougal et al., arXiv:2006.15554, 2020).", "The measured Néel temperature is about 3.8 K, by specific heat (quoted by Susuki et al., arXiv:1303.5271, 2013).", "The measured direction of the moments is in the basal plane, at 1.6 K, by electron spin resonance, on single crystals (Susuki et al., arXiv:1303.5271, 2013).", "A real order can be non-collinear, or repeat over a longer distance than any of the few arrangements that are calculated.", "Measured: saturation moment per atom 0.1287 μB (single crystal, in a saturating field, in the basal plane, 1.3 K, pulsed-field magnetization above the 31.9 T saturation field).", "Measured: saturation moment per atom 0.1293 μB (single crystal, in a saturating field, along c, 1.3 K, pulsed-field magnetization above the 32.8 T saturation field).", "Measured: volume 14.29 Å³/atom (diffraction)."], "structure": {"cell": {"a": 5.868, "c": 14.514}, "sites": [["Ba", "2b", 0, 0, 0.25], ["Ba", "4f", "1/3", "2/3", 0.0877], ["Co", "2a", 0, 0, 0], ["Sb", "4f", "1/3", "2/3", 0.6518], ["O", "6h", 0.5186, 0.0372, 0.25], ["O", "12k", 0.1696, 0.3392, 0.5844]], "relaxed_in": "r²SCAN+U (U = 2.3 eV on Co)", "before_relaxation": {"source": "a measured one from the Crystallography Open Database", "space_group": "P6_3/mmc", "cell": {"a": 5.853, "c": 14.445}, "sites": [["Ba", "2b", 0, 0, 0.25], ["Ba", "4f", "1/3", "2/3", 0.0891], ["Co", "2a", 0, 0, 0], ["Sb", "4f", "1/3", "2/3", 0.6515], ["O", "6h", 0.5184, 0.0368, 0.25], ["O", "12k", 0.1689, 0.3378, 0.585]]}}, "notes_on_the_results": {"notes": ["Through its 12 O, Ba1 shares faces with 6 Ba, 2 Co and 6 Sb, and corners with 12 Ba. Through its 12 O, Ba2 shares faces with 7 Ba, 3 Co and 4 Sb, and corners with 9 Ba and 3 Sb. Through its 6 O, Co shares faces with 8 Ba, and corners with 6 Sb. Through its 6 O, Sb shares faces with 7 Ba and 1 Sb, and corners with 3 Ba and 3 Co.", "The CoO in the mixture lies 4 meV per atom below its usual form, which is in space group Fm-3m (COD 1533087).", "The relaxed crystal is itself among the listed phases, and the Materials Project or the COD lists a sample in its space group.", "Occupations of the d shells' natural orbitals, out of 1 for each spin, with U = 2.3 eV on Co: Co, majority 1.00 × 3, 0.99 × 2 and minority 0.99 × 2, 0.10 × 2, 0.05.", "The electrons with a U may settle in several states, and this is the lowest that a search found in this cell."]}, "run_times": {"relaxation_and_ground_state": ["The learned potential PET-OMat, first guess at the structure, which DFT may not use (30 atoms): 13 s on 4 vCPUs (AMD EPYC).", "r²SCAN+U single point, 6 runs (30 atoms, 32 k-points): from 13 s (light settings) to 63 s (spin-polarised, light settings) on 4 vCPUs, summing to 3.1 min.", "r²SCAN+U single point, 9 runs (spin-polarised): from 14 s (60 atoms, 8 k-points, light settings) to 57 s (60 atoms, 72 k-points) on 16 vCPUs (AMD EPYC), summing to 3.6 min.", "r²SCAN+U search for the lowest filling of the orbitals, 2 runs (spin-polarised, light settings): 42 s (60 atoms, 4 k-points) and 3.0 min (30 atoms, 9 k-points) on 4 vCPUs (AMD EPYC).", "r²SCAN+U relaxation (30 atoms, 32 k-points, spin-polarised, 6 steps): 18 s on 16 vCPUs (AMD EPYC).", "r²SCAN+U single point with band energies, 3 runs (60 atoms, spin-polarised): from 36 s (8 k-points, bands at 11 k-points) to 1.9 min (72 k-points, bands at 39 k-points) on 16 vCPUs (AMD EPYC), summing to 3.6 min.", "r²SCAN+U+SOC single point with band energies (60 atoms, 8 k-points, bands at 11 k-points): 12 min on 32 vCPUs (AMD EPYC).", "Together these used 8.8 vCPU-hours."]}}